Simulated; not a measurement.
{"material": "amorphous Si₀.₇Sc₀.₃O₁.₈₅ on Si", "family": "amorphous insulators on silicon, germanium and other cubic channels", "design": {"channel": "Si", "host": "Si", "guest": "Sc", "share": 0.3, "nitrogen": 0}, "what": "band alignment of amorphous Si₀.₇Sc₀.₃O₁.₈₅ and Si(001), as the mean of 10 stacks", "method": "A stack is periodic, with two abrupt interfaces on Si(001), and has no native oxide, interlayer, hydrogen or fixed charge. The insulator has just enough extra anions to take the electrons of the faces' cut bonds. The insulator was melted and quenched between the faces by the learned potential PET-MAD, with every mass set to 25 u, under restraints that keep the channel whole, its back bonds free of anions, the anions apart and the film unpolarised. Then r²SCAN relaxed it for up to about eight steps at one k-point, with the channel's inner planes held, and lined up the two sides by the potentials at their atoms. The insulator's edges are medians over 6 cells of the glass alone, which PET-MAD quenched and r²SCAN relaxed. They are from PBE0 with 1/ε∞ of exact exchange, in one snapshot of PET-MAD's zero-point and 300 K vibrations. The channel's edges are HSE06's at r²SCAN's lattice, with the valence edge raised as spin–orbit coupling raises r²SCAN's. The code is our DFT code, but for the channel's lattice and spin–orbit shift and the glass's ε∞, which are VASP's. The optical permittivity is from r²SCAN in VASP.", "check_against_measurements": {"summary": "This method failed its check, against internal photoemission from one group on 12 channels and photoemission from seven groups on silicon. Between channels, a change in the insulator's conduction edge over the channel's valence edge was 0.68 eV off (root mean square), where 0.5 was allowed and predicting no change gives 0.70. A change of insulator was 0.69 eV off for electrons, against 0.64, and 0.87 for holes, against 0.92. Without silica, both were about twice as far off as predicting no change. Against internal photoemission, the conduction edges of insulators other than silica lay 0.5 eV too low on silicon, on average, and 0.5 eV too high on germanium. Barriers for holes were 0.7 eV too high on average, and Al₂O₃'s and HfO₂'s on silicon 0.9 to 2.3 eV too high. Nine of the alloy channels weren't compared, SiGe among them. The channel's gap, which the barrier for electrons subtracts, is unchecked, as are the density, the permittivity and the bonds.", "properties": {}}, "caveats": ["The potential feels no long-range field, and it sets where the ions near the interface end up, and so the interface's dipole. Melting eight pairs again in r²SCAN moved their mean barriers by up to 0.7 eV, and the standard errors leave that out.", "A stack has a gap if r²SCAN gives it over 0.3 eV at its one k-point. The others are averaged in, and the mean is unsound if they are the majority.", "By our own rule, a cell is partly crystallised if its cations' strongest Bragg peak is over half a perfect crystal's. Glassy ones have 0.15 to 0.4 of it, and some lie between.", "The hybrid's gaps of these glasses can miss those of real films by about 2 eV either way. Silica's is 9.9 eV against a measured 8.9 (Afanas'ev and Stesmans, 2000)."], "against_photoemission": "This very pair wasn't compared. In the check's SiO₂ on Si, the insulator's conduction edge over the channel's valence edge is 0.11 eV below the median of 3 series of measurements (whose values span 0.2 eV), and the barrier for holes is 1.13 eV above the median of 5 series of measurements (whose values span 0.5 eV). This design may miss by another amount.", "percent_of_stacks_with_a_gap": 80.0, "channel_gap_ev": 1.117, "values": {"electron_barrier_ev": 2.413, "hole_barrier_ev": 4.725, "insulator_gap_ev": 8.255, "density_g_cm3": 2.528, "optical_permittivity": 2.528}, "standard_errors_of_sampling": {"electron_barrier_ev": 0.247, "hole_barrier_ev": 0.258, "insulator_gap_ev": 0.218, "density_g_cm3": 0.049, "optical_permittivity": 0.04}, "standard_deviation_between_stacks_ev": 0.706, "with_the_glass_edges_from": {"r2scan": {"electron_barrier_ev": 1.272, "hole_barrier_ev": 2.633}, "hse06": {"electron_barrier_ev": 1.649, "hole_barrier_ev": 3.408}, "dielectric_dependent_pbe0_at_rest": {"electron_barrier_ev": 2.531, "hole_barrier_ev": 4.814}}, "partly_crystallised_but_counted_with_the_rest": {"stacks": "0 of 10", "cells_of_the_glass": "0 of 6"}, "definitions": "The barrier for holes is the channel's valence edge less the insulator's, and that for electrons is the insulator's conduction edge less the channel's. By our own rule, the glass's valence edge passes over one filled level for every 20 anions, which in oxides usually puts it 0.2 to 0.7 eV under the highest, and with nitrogen can put it further. Its conduction edge passes over up to as many empty levels that are spread over fewer than ten atoms.", "run_times": ["r²SCAN and HSE06 on the channel's crystal in our DFT code (8 atoms): 26 s on 16 vCPUs (Intel Xeon).", "melt, quench and vibrations of the glass with PET-MAD, 6 runs (114 atoms): 978 to 2,525 s each on 4 vCPUs (AMD EPYC, Intel Xeon).", "r²SCAN relaxation of the glass in our DFT code, 6 runs (114 atoms): 125 to 663 s each on 16 vCPUs (AMD EPYC, Intel Xeon).", "levels of the glass in our DFT code, once with HSE06 and twice with dielectric-dependent PBE0, 6 runs (114 atoms): 268 to 544 s each on 16 vCPUs (AMD EPYC, Intel Xeon).", "melt and quench of the insulator on the channel with PET-MAD, 10 runs (235 atoms): 844 to 1,925 s each on 16 vCPUs (AMD EPYC, Intel Xeon).", "r²SCAN relaxation of the stack in our DFT code, 10 runs (235 atoms): 101 to 236 s each on 16 vCPUs (AMD EPYC, Intel Xeon)."]}